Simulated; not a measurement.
{"formula": "HfZr2Rh4As4", "space_group": "Pm", "property": "band gap", "method": {"name": "HSE06, without phonons or spin–orbit coupling", "program": "dft", "known_error": "In our tests HSE06 closed several narrow gaps, of up to 0.3 eV, and an optical one of 0.75 eV. A zero can also be false where the real crystal has a lower symmetry."}, "values": {"band_gap_eV": 0.0}, "structure": {"cell": {"a": 6.484, "b": 3.961, "c": 7.464, "beta": 90.9}, "sites": [["Hf", "1a", 0, 0, 0], ["Zr", "1b", 0.0582, 0.5, 0.6308], ["Zr", "1b", 0.5474, 0.5, 0.4782], ["Rh", "1a", 0.3561, 0, 0.7491], ["Rh", "1a", 0.8708, 0, 0.3701], ["Rh", "1b", 0.1514, 0.5, 0.2516], ["Rh", "1b", 0.6761, 0.5, 0.8616], ["As", "1a", 0.2678, 0, 0.4148], ["As", "1a", 0.7543, 0, 0.6879], ["As", "1b", 0.3063, 0.5, 0.9505], ["As", "1b", 0.77, 0.5, 0.1789]], "relaxed_in": "r²SCAN", "starting_structure": "a calculated one from the Open Quantum Materials Database"}, "ground_state": {"method": "r²SCAN", "program": "dft", "energy_above_hull_meV_per_atom": 89, "band_gap_eV": 0.0, "band_gap_with_spin_orbit_eV": 0.0, "magnetic_order": "none"}, "run_times": {"this_property": ["HSE06 single point with band energies (11 atoms, 105 k-points, bands at 13 k-points): 2.6 min on 16 vCPUs (Intel Xeon)."]}}